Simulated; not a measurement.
{"formula": "MnSnF6", "space_group": "R-3", "property": "band gap", "method": {"name": "HSE06, without phonons or spin–orbit coupling, but for the values that name the coupling", "program": "dft", "known_error": "We have no test on such salts of divalent manganese, and in our tests on ten ionic halides without moments, to which it gave 4 to 6 eV, HSE06 was 1.1 to 2.6 eV narrower than the measured band gap."}, "notes": ["Whether the gap is direct is judged in the zone of the magnetic cell, which is twice as large as the crystal's primitive cell and folds its bands.", "Excitations within a partly filled d shell can absorb light far below this gap.", "That is with the moments along c, and is only an estimate, since a magnet's band edges may be other states in the two methods.", "The remaining notes are on the crystal's structure and ground state.", "r²SCAN+U can choose the wrong magnetic order, or give one to a crystal that really has none."], "values": {"band_gap_eV": 4.08, "gap_type": "direct", "least_direct_gap_eV": 4.08, "band_gap_with_spin_orbit_eV": 4.08, "sizes_of_the_largest_moments_within_atomic_spheres_μB": {"Mn": 4.29}}, "structure": {"cell": {"a": 5.286, "c": 14.329}, "sites": [["Mn", "3a", 0, 0, 0], ["Sn", "3b", 0, 0, 0.5], ["F", "18f", 0.012, 0.3836, 0.2467]], "relaxed_in": "r²SCAN+U (U = 1.7 eV on Mn)", "starting_structure": "a calculated one from the Materials Project"}, "ground_state": {"method": "r²SCAN+U", "program": "dft", "energy_above_hull_meV_per_atom": 0, "band_gap_eV": 3.01, "band_gap_with_spin_orbit_eV": 3.01, "magnetic_order": "antiferromagnetic"}, "notes_on_the_results": {"notes": ["Spin–orbit coupling doesn't change the gap in r²SCAN+U on this structure, and so is taken not to change HSE06's."]}, "run_times": {"this_property": ["HSE06 single point with band energies (16 atoms, 24 k-points, bands at 2 k-points, spin-polarised): 3.6 min on 16 vCPUs (Intel Xeon)."]}}